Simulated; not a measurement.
{"formula": "KNaMgO2", "space_group": "C2/c", "property": "refractive index and optical absorption", "method": {"name": "r²SCAN by independent particles, moved to HSE06's gap, without excitons, local fields, phonons or spin–orbit coupling", "program": "dft", "known_error": "In our tests on 54 crystals with direct gaps over 1.2 eV, it missed the refractive index measured below the gap by 3% on average, while Abbe numbers were about a quarter too high, and absorption near the edge was often only half the measured."}, "notes": ["The onsets rest on HSE06's gap, which is too narrow in such oxides, and leave out excitons, which lower a real edge and so take back some of that error: little of it in MgO, and more than all of it in cubic Li₂O.", "The remaining notes are on the crystal's structure and ground state.", "The gap in r²SCAN is typically 20 to 30% too narrow, by our tests."], "values": {"refractive_index_at_long_wavelengths": 1.62, "electronic_permittivity": 2.63, "refractive_index_at_589_nm": 1.65, "refractive_index_at_589_nm_by_polarisation": {"along b": 1.65, "at 53° from a": 1.65, "at 17° from c": 1.66}, "birefringence_at_long_wavelengths": 0.011, "birefringence_at_589_nm": 0.01, "abbe_number": 31, "onset_of_direct_absorption_at_1_per_μm_eV": 4.35, "onset_above_band_gap_eV": 0.13, "onset_of_direct_absorption_at_10_per_μm_eV": 5.18, "direct_absorption_at_589_nm_per_μm": 0, "efficiency_of_an_ideal_solar_cell_0.5_μm_thick_by_direct_absorption_percent": 0.0}, "structure": {"cell": {"a": 7.006, "b": 9.731, "c": 5.478, "beta": 126.04}, "sites": [["K", "4e", 0, 0.1302, 0.25], ["Na", "4e", 0, 0.7761, 0.25], ["Mg", "4e", 0, 0.4943, 0.25], ["O", "8f", 0.1762, 0.3929, 0.1292]], "relaxed_in": "r²SCAN", "starting_structure": "a calculated one, made by putting other elements into a structure from the Materials Project or the Crystallography Open Database and relaxing it with the learned potential PET-OMat"}, "ground_state": {"method": "r²SCAN", "program": "dft", "energy_above_hull_meV_per_atom": 8, "magnetic_order": "none"}, "notes_on_the_results": {"notes": ["Every transition is moved up by 0.85 eV, which makes the least direct gap 4.22 eV, as in HSE06. That is also its band gap.", "The transition across r²SCAN's least direct gap, at Γ, is forbidden or nearly so: its Kane energy 2|p|²/m is under 0.01 eV. The first transition at that point whose mean Kane energy is 1 eV or more lies 0.14 eV higher.", "Some polarisation reaches 1 per μm at 4.28 eV, and at 4.54 eV all of them do, a spread of 0.27 eV. The first polarisation lies nearly perpendicular to the bc plane and the last at 5° from c, 89° apart.", "Up to 11 eV, the mean ε₂, smoothed by 0.1 eV, has a peak of 3.3 at 8.4 eV."]}, "run_times": {"this_property": ["HSE06 single point with band energies (10 atoms, 45 k-points, bands at 5 k-points): 6 s on 16 vCPUs (AMD EPYC).", "r²SCAN single point with independent-particle optics (10 atoms, 5×5×5 k-mesh, 73 bands, k·p interpolation between the k-points): 25 s on 4 vCPUs (AMD EPYC).", "r²SCAN single point with independent-particle optics (10 atoms, 5×5×5 k-mesh, 1 k-point for the optics, 17 empty bands): 8 s on 4 vCPUs (AMD EPYC).", "Together these used 3.8 vCPU-minutes."]}}